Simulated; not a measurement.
{"formula": "LaMg2Zn3", "space_group": "P6/mmm", "property": "Bader charges", "method": {"name": "r²SCAN, with Bader's analysis of the density", "program": "our DFT code", "known_error": "In our tests on over 100 crystals, our DFT code's and VASP's mean charges of an element differed by 0.01 e in the median, and by about 0.3 e at most, in perchlorates, where our DFT code's match a calculation with all the electrons."}, "notes": ["A Bader charge is not an oxidation state: in a salt it's usually smaller, and in an alloy it also counts how the atoms share the space.", "Our own script averages the atoms' charges, and gives any maximum of the density on a bond between two like atoms of a non-metal or metalloid to those atoms.", "Electrons between the atoms, as in an electride, count as an atom's unless the density has a maximum there."], "values": {"mean_charges_e": {"La": 1.2, "Mg": 1.44, "Zn": -1.36}, "mean_basin_volumes_Å3": {"La": 26.6, "Mg": 6.8, "Zn": 27.3}}, "structure": {"cell": {"a": 5.651, "c": 4.418}, "sites": [["La", "1a", 0, 0, 0], ["Mg", "2c", "1/3", "2/3", 0], ["Zn", "3g", 0.5, 0, 0.5]], "relaxed_in": "r²SCAN", "starting_structure": "a calculated one from the Alexandria database"}, "ground_state": {"method": "r²SCAN", "program": "our DFT code", "energy_above_hull_meV_per_atom": 54, "magnetic_order": "none"}, "run_times": {"this_property": ["Our DFT code, r²SCAN single point with Bader charges (6 atoms, 891 k-points): 7 s on 4 vCPUs (AMD EPYC)."]}}